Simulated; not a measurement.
{"formula": "NaSrFeF6", "space_group": "P2_12_12_1", "property": "effective masses", "method": {"name": "r²SCAN+U without spin–orbit coupling or phonons, as the bare bands' conductivity masses, averaged over each edge's carriers at 300 K", "program": "The DFT code and BoltzTraP2 26.3.1"}, "notes": ["A carrier's mass is the harmonic mean over directions.", "The distance to the next band is the least at one k-point, among the states within 0.1 eV of the edge.", "A density-of-states mass is that of one band with both spins which would hold as many carriers.", "The moments are held in their order, which a real crystal may have lost at 300 K. Another order, even of nearly the same energy, can halve or double a heavy mass.", "Values are capped at 50 mₑ. A heavier mass is only rough, and the interpolation's noise can make it far too light.", "These masses can depend strongly on the U, and with the same U two codes differed by a quarter in one of our tests. Real carriers in such a crystal may hop as small polarons, which are left out.", "Coordinates of k are in the reciprocal axes of the conventional cell.", "The remaining notes are on the crystal's structure and ground state.", "In our tests on five chlorides and bromides, the gap in r²SCAN with a U was up to 1.5 eV too narrow. We have tested no fluoride, whose gap may be several eV too narrow.", "r²SCAN+U can choose the wrong magnetic order, or give one to a crystal that really has none."], "caution": "Some of these results are doubtful; see the notes after them.", "structure": {"cell": {"a": 5.409, "b": 9.281, "c": 10.318}, "sites": [["Na", "4a", 0.0429, 0.1475, 0.0865], ["Sr", "4a", 0.005, 0.6863, 0.8206], ["Fe", "4a", 0.0424, 0.5016, 0.1249], ["F", "4a", 0.1415, 0.995, 0.5349], ["F", "4a", 0.1474, 0.8378, 0.3146], ["F", "4a", 0.2055, 0.1218, 0.2946], ["F", "4a", 0.2055, 0.6449, 0.5865], ["F", "4a", 0.2226, 0.6602, 0.0433], ["F", "4a", 0.2319, 0.5283, 0.2833]], "relaxed_in": "r²SCAN+U (U = 2.5 eV on Fe)", "starting_structure": "a measured one from the Crystallography Open Database"}, "values": {"electron_mass_mₑ": "over 50", "electron_masses_by_direction_mₑ": {"along b": "over 50", "along a": "over 50", "along c": "over 50"}, "electron_density_of_states_mass_mₑ": 39, "effective_density_of_conduction_states_at_300_K_per_cm3": 6.2e+21, "conduction_bottom_at": "Γ", "distance_to_the_next_conduction_band_of_its_spin_eV": 0.0, "distance_to_the_conduction_bottom_of_the_other_spin_eV": 2.76, "hole_mass_mₑ": 33, "hole_masses_by_direction_mₑ": {"along c": 22, "along b": 28, "along a": "over 50"}, "hole_density_of_states_mass_mₑ": 15, "effective_density_of_valence_states_at_300_K_per_cm3": 1.5e+21, "valence_top_at": "near k = (0.28, 0, 0)", "distance_to_the_next_valence_band_of_its_spin_eV": 0.0, "distance_to_the_valence_top_of_the_other_spin_eV": 0.86}, "ground_state": {"method": "r²SCAN+U", "program": "dft", "energy_above_hull_meV_per_atom": 1, "magnetic_order": "ferromagnetic", "kind_of_order_is_decided_in_this_method": false}, "notes_on_the_results": {"notes": ["Electrons, whose edge lies at Γ: 390 mₑ along b, 580 along a and 740 along c, with a harmonic mean of 530. Their density-of-states mass, that of one band with both spins which would hold as many carriers as all their valleys do, is 39.3 mₑ. At the edge's own wavevector, the next band of its spin lies 0.01 eV higher. Among the states within 0.1 eV of the edge, that vertical distance falls to zero. The other spin's edge lies about 2.76 eV higher.", "Holes, whose edge lies at a point near k = (0.28, 0, 0): 21.8 mₑ along c, 28.0 along b and 96 along a, with a harmonic mean of 32.6. Their density-of-states mass, that of one band with both spins which would hold as many carriers as all their valleys do, is 15.5 mₑ. At the edge's own wavevector, the next band of its spin lies 0.02 eV lower. Among the states within 0.1 eV of the edge, that vertical distance falls to zero. The other spin's edge lies about 0.86 eV lower.", "HSE06 puts the conduction bottom at zone-boundary point k = (0.5, 0, 0.5), so the electrons' masses may differ from these.", "The interpolation failed our checks on a uniform k-mesh of 108 points, so these masses are from one of 300, with any finer points near the band edges.", "The remaining notes are on the crystal's structure and ground state.", "The magnetic order is undecided, since the lowest states are too close to rank with confidence.", "The gap depends on the order: in r²SCAN+U and on the same k-points, another state, with opposed spins and no net moment, has a gap that is 0.06 eV wider."], "on_the_method": {"known_error": "We have no test on magnets or on bands as narrow as its electrons' and holes', whose masses depend strongly on the functional and the U, and whose real carriers often hop as small polarons."}}, "run_times": {"this_property": ["r²SCAN+U single point with band energies, 15 runs (36 atoms, 72 k-points, spin-polarised): from 32 s (bands at 1 k-point) to 4.7 min (bands at 160 k-points) on 16 vCPUs (AMD EPYC), summing to 44 min.", "BoltzTraP2, band interpolation and Boltzmann transport, 2 runs (36 atoms, 20 bands): 5 s (88 irreducible k-points) and 9 s (324 irreducible k-points) on 4 vCPUs (AMD EPYC).", "Together these used 12 vCPU-hours."]}}